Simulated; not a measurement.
{"formula": "HfNBr", "space_group": "Pmmn", "property": "refractive index and optical absorption", "method": {"name": "r²SCAN+rVV10 by independent particles, moved to HSE06's gap, without excitons, local fields, phonons or spin–orbit coupling", "program": "dft", "known_error": "In our tests on 54 crystals with direct gaps over 1.2 eV, it missed the refractive index measured below the gap by 3% on average, while Abbe numbers were about a quarter too high, and absorption near the edge was often only half the measured."}, "notes": ["Local fields would lower the index and the absorption most for light polarised perpendicular to its layers. In our tests on four layered semiconductors, that index less the one within the layers was 0.2 to 0.6 too high, so a large birefringence may be half the real one, and a small one many times too small or of the wrong sign.", "The onsets share the error of HSE06's gap. In our tests on 150 semiconductors to which it gave 1 to 4 eV, HSE06 missed the measured gap by 0.3 eV on average, and was up to about 1 eV too narrow in ionic ones.", "The remaining notes are on the crystal's structure and ground state.", "A real form can lie above another if it is made at high pressure or temperature. DFT can also misrank two forms, as r²SCAN puts rutile above anatase, and hcp Co above bcc.", "The gap in r²SCAN+rVV10 is typically 20 to 30% too narrow, by our tests."], "values": {"refractive_index_at_long_wavelengths": 2.24, "electronic_permittivity": 5.0, "refractive_index_at_589_nm": 2.32, "refractive_index_at_589_nm_by_polarisation": {"along a": 2.46, "along b": 2.34, "along c": 2.16}, "birefringence_at_long_wavelengths": 0.251, "birefringence_at_589_nm": 0.306, "abbe_number": 19, "onset_of_direct_absorption_at_1_per_μm_eV": 3.23, "onset_above_band_gap_eV": 0.0, "onset_of_direct_absorption_at_10_per_μm_eV": 4.56, "direct_absorption_at_589_nm_per_μm": 0, "efficiency_of_an_ideal_solar_cell_0.5_μm_thick_by_direct_absorption_percent": 2.6}, "structure": {"origin_choice": 2, "cell": {"a": 3.558, "b": 4.099, "c": 8.638}, "sites": [["Hf", "2a", 0.25, 0.25, 0.0998], ["N", "2b", 0.25, 0.75, 0.0354], ["Br", "2b", 0.25, 0.75, 0.6605]], "relaxed_in": "r²SCAN+rVV10", "starting_structure": "a measured one from the Crystallography Open Database"}, "ground_state": {"method": "r²SCAN+rVV10", "program": "dft", "energy_above_hull_meV_per_atom": 22, "magnetic_order": "none"}, "notes_on_the_results": {"notes": ["Every transition is moved up by 0.72 eV, which makes the least direct gap 3.23 eV, as in HSE06. That is also its band gap.", "The transition across r²SCAN+rVV10's least direct gap, at Γ, is allowed: its Kane energy 2|p|²/m is 2.20 eV, as a mean over polarisations (6.6 along a, 0.00 along b and 0.00 along c).", "Some polarisation reaches 1 per μm at 3.23 eV, and at 5.07 eV all of them do, a spread of 1.83 eV. By axis, it is first reached at 3.23 eV along a, 3.69 eV along b and 5.07 eV along c.", "Up to 10 eV, the mean ε₂, smoothed, has a peak of 8.9 at 5.9 eV.", "The remaining notes are on the crystal's structure and ground state.", "The crystal lies 22 meV per atom above another structure of this formula, one from the Materials Project in space group R-3m."]}, "run_times": {"this_property": ["HSE06 single point with band energies (6 atoms, 108 k-points, bands at 1 k-point): 18 s on 16 vCPUs (AMD EPYC).", "r²SCAN+rVV10 single point with independent-particle optics, 2 runs (6 atoms, 144 k-points): 13 s (1 k-point for the optics, 22 empty bands) and 2.2 min (35 empty bands) on 4 vCPUs (AMD EPYC).", "Together these used 14 vCPU-minutes."]}}